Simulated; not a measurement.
{"formula": "YTiO3", "space_group": "Pnma", "property": "a calculation that gave no result", "of": "the optical frequencies, with the atoms that move in each", "method": {"name": "lattice dynamics at Γ, starting from the crystal as relaxed in vdW-DF-cx", "program": "VASP 6.6.1", "in_general": "The harmonic frequencies at the zone centre of the primitive cell are calculated in the ground state's own method and magnetic order, for a metal or an insulator. They leave out the longitudinal shift, anharmonicity and the rest of the zone, so they can't show that a crystal is stable. Against 15 or more crystals' measurements, r²SCAN's and HSE06's highest frequency was typically 2 or 3% off, more if soft. Our DFT code gives the force constants, or VASP the forces on displaced atoms, from which our own scripts take them. The scripts impose the crystal's symmetry and the acoustic sum rule, and find the modes."}, "notes": ["Its times may leave out other runs that it had begun."], "structure": {"cell": {"a": 5.663, "b": 7.592, "c": 5.282}, "sites": [["Y", "4c", 0.0723, 0.25, 0.4789], ["Ti", "4a", 0, 0, 0], ["O", "4c", 0.4552, 0.25, 0.6198], ["O", "8d", 0.1975, 0.557, 0.6891]], "relaxed_in": "vdW-DF-cx", "starting_structure": "a measured one from the Crystallography Open Database"}, "notes_on_the_results": {"notes": ["It was stopped before it finished."]}, "run_times": {"this_calculation": ["VASP, vdW-DF-cx forces in one displaced cell for Γ phonons, unfinished (20 atoms, 420 k-points, spin-polarised): 4.0 h on 16 vCPUs (Intel Xeon)."]}}